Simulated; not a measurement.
{"conductor": "CuAl2 (θ phase)", "space_group": "I4/mcm (140)", "shape": "a free-standing wire along [100]", "atoms_in_the_bare_cut's_repeat": "Al40Cu20", "nominal_diameter_nm_at_r²SCAN's_lattice": 1.35, "series": ["The wires of CuAl2 (θ phase) along [100]", "Conductors' bare wires of about 1.25 nm in diameter"], "about": "The ballistic conductance counts the channels that are open along the current, with the atoms at rest. It's the most that this perfect periodic structure could pass, with ideal contacts, and isn't a resistivity: a real line conducts far less once it's longer than a mean free path, and roughness can scatter its surface's states most.", "method": "Plane-wave PAW DFT in VASP, in r²SCAN, PBEsol and RPBE, at 450 eV, with the datasets Al and Cu, about 11 Å of vacuum and no dipole correction. The structure is r²SCAN's, and in PBEsol and RPBE it's scaled evenly to that method's own bulk volume, without being relaxed again. The self-consistent run, which gives the work function, has a Gaussian smearing of 0.06 eV, and k-points that span 60 Å or more. In its fixed potential we took the bands and their slopes at 33 k-points in r²SCAN, on a mesh that is 3 times as fine near the Fermi level. Our own script then continued each level linearly across its cell of that mesh, found the chemical potential at 300 K, and averaged the number of open channels over the electrons' energies. The bulk's values are calculated likewise, along the same direction. The nominal diameter and cross-section are those of a cylinder that holds the conductor's atoms at the bulk's mean volume for an atom. The excess energy is at 0 K, over as much of the bulk crystal as its atoms make. 1 fΩ m² is 10⁻¹⁵ Ω m², and one quantum is 77.5 µS.", "structure_found_by": "Of the round cuts of about this diameter through the crystal, we took the one that breaks the fewest bonds for its girth and keeps near the formula, by a count of bonds and not by DFT. It keeps r²SCAN's bulk lattice along its axis, in the shortest repeat. PBEsol relaxed all its atoms, both as cut and from a shaken start with no symmetry. The shaken one ended no lower, to within 15 meV, so r²SCAN then relaxed the other. Longer repeats and other packings weren't searched, so it needn't be the lowest form, and a real wire might reconstruct or break up. r²SCAN's relaxation has 0.1 eV of smearing, and k-points that span 40 Å or more. With those it also tried a start with parallel moments and one with mixed signs. No moment of 0.1 μB stayed that lowers the cell by 3 meV, so the final runs start with no spin.", "tests": "Our sums gave free electrons' exact conductance within 1% in one, two and three dimensions, but they can miscount at a node or a small gap, usually upwards, unless the mesh there is very fine. Several metals' bulk conductances are within about 1% of those that a second code, our DFT code, gave by another method, and CoSi's and CuAl2's within 3%. A finer mesh moved most tested bulks' by at most about 1%. In six wires, of Cu, Ru, Mo, NiAl, CoSi and NbAs, a cutoff of 600 eV, 5 Å more vacuum or denser k-points in the self-consistent run moved r²SCAN's conductance by at most 1.3%, its excess energy by 0.2% and its work function by 0.09 eV (2%). Two other settings matter more. ", "lab_check": "The conductance hasn't been checked against measurements. The work functions missed our check, on 24 clean faces of ten elements, in films of 1.5 nm or more, against Derry, Kern and Worth's recommended values (as arXiv:1902.07811 quotes them). On average r²SCAN's were 0.28 eV (5.9%) off, PBEsol's 0.20 eV (4.2%) and RPBE's 0.41 eV (8.7%), mostly too low, where our mark was 5%. Their changes between faces were 38 to 43% off, against a mark of 35%, though about 89% had the right sign.", "doubts": ["Some of these results are doubtful; see the notes after them."], "results": {"r²SCAN": {"ballistic_conductance_along": {"[100]": {"in_quanta_of_2e2_over_h": 7.21, "per_area_of_the_cross_section_per_fOhm_m2": 0.389, "the_bulk's_per_fOhm_m2": 0.928, "over_the_bulk's": 0.419, "quanta_with_the_chemical_potential_shifted_by_eV": {"-0.2": 7.97, "-0.1": 7.93, "+0.1": 8.55, "+0.2": 7.78}, "conductivity_over_the_bulk's_if_all_states_had_one_lifetime": 0.18}}, "density_of_states_at_the_chemical_potential_per_eV_and_atom_of_the_conductor": 0.417, "the_bulk's_density_of_states": 0.309, "work_function_eV": 4.41, "excess_energy_eV_per_atom": 0.394, "excess_energy_per_nominal_surface_J_m2": 1.49}, "PBEsol": {"lengths_scaled_by": 1.0025, "ballistic_conductance_along": {"[100]": {"in_quanta_of_2e2_over_h": 7.46, "per_area_of_the_cross_section_per_fOhm_m2": 0.4, "the_bulk's_per_fOhm_m2": 0.954, "over_the_bulk's": 0.42, "quanta_with_the_chemical_potential_shifted_by_eV": {"-0.2": 8.34, "-0.1": 8.04, "+0.1": 8.71, "+0.2": 8.47}, "conductivity_over_the_bulk's_if_all_states_had_one_lifetime": 0.173}}, "density_of_states_at_the_chemical_potential_per_eV_and_atom_of_the_conductor": 0.461, "the_bulk's_density_of_states": 0.327, "work_function_eV": 4.38, "excess_energy_eV_per_atom": 0.417, "excess_energy_per_nominal_surface_J_m2": 1.57}, "RPBE": {"lengths_scaled_by": 1.0202, "ballistic_conductance_along": {"[100]": {"in_quanta_of_2e2_over_h": 7.38, "per_area_of_the_cross_section_per_fOhm_m2": 0.382, "the_bulk's_per_fOhm_m2": 0.943, "over_the_bulk's": 0.406, "quanta_with_the_chemical_potential_shifted_by_eV": {"-0.2": 8.57, "-0.1": 7.98, "+0.1": 8.3, "+0.2": 8.02}, "conductivity_over_the_bulk's_if_all_states_had_one_lifetime": 0.155}}, "density_of_states_at_the_chemical_potential_per_eV_and_atom_of_the_conductor": 0.489, "the_bulk's_density_of_states": 0.335, "work_function_eV": 4.23, "excess_energy_eV_per_atom": 0.326, "excess_energy_per_nominal_surface_J_m2": 1.18}}, "agreement_on_the_conductance_per_area": {"[100]": {"range_across_methods_as_percent_of_their_mean": 5, "it_is": "below the bulk's in every method"}}, "inside_the_wire": {"about": "In r²SCAN. The shares of the conductance along [100] weigh each state by its projections on the atoms' spheres, which favour d orbitals.", "a_bond_joins_atoms_of_the_ideal_cut_within_A": 3.06, "percent_of_the_bulk's_bonds_lost": 19, "mean_change_in_a_bond's_length_percent": -0.9, "widest_distance_across_between_nuclei_A": 12.5, "percent_of_atoms_that_lost_a_bond": 53, "percent_of_the_conductance_on_those": 56}, "structure_in_r²SCAN": {"repeat_A": [[5.995, 0.0, 0.0]], "currents'_directions": {"[100]": [1.0, 0.0, 0.0]}, "atoms_A": [["Al", 3.93, 6.125, 10.222], ["Al", 0.979, 6.125, 11.34], ["Cu", -0.004, 4.939, 9.349], ["Cu", -0.004, 7.311, 9.349], ["Cu", 3.019, 4.943, 12.271], ["Al", 2.026, 6.125, 8.347], ["Al", 2.035, 3.708, 10.282], ["Cu", 3.019, 7.307, 12.271], ["Al", 5.022, 3.747, 11.352], ["Al", 2.035, 8.542, 10.282], ["Al", 5.038, 6.126, 13.243], ["Al", 5.023, 8.504, 11.352], ["Al", 3.991, 3.687, 8.404], ["Al", 4.96, 6.125, 7.377], ["Al", 3.991, 8.563, 8.404], ["Al", 0.988, 3.717, 13.168], ["Cu", 0.007, 2.522, 9.413], ["Al", 0.988, 8.534, 13.169], ["Al", 1.933, 6.126, 14.206], ["Cu", 3.033, 2.54, 12.286], ["Al", 0.976, 3.658, 7.431], ["Cu", 0.007, 9.728, 9.412], ["Cu", 3.033, 9.71, 12.286], ["Al", 0.976, 8.592, 7.431], ["Cu", 2.967, 4.862, 6.271], ["Al", 4.036, 3.69, 14.285], ["Cu", 2.968, 7.387, 6.272], ["Al", 4.036, 8.561, 14.285], ["Al", 4.119, 1.156, 10.401], ["Al", 1.184, 1.126, 11.229], ["Cu", -0.045, 4.912, 15.298], ["Cu", -0.045, 7.34, 15.299], ["Al", 4.119, 11.094, 10.4], ["Al", 1.184, 11.123, 11.23], ["Al", 2.061, 1.316, 8.512], ["Al", 0.989, 6.125, 5.478], ["Al", 5.136, 1.379, 13.083], ["Cu", 2.961, 2.361, 6.485], ["Al", 2.062, 10.934, 8.512], ["Al", 4.943, 3.532, 5.591], ["Al", 4.728, 1.123, 7.592], ["Al", 5.137, 10.871, 13.083], ["Cu", 2.961, 9.889, 6.484], ["Al", 3.904, 6.125, 16.042], ["Al", 4.943, 8.717, 5.591], ["Cu", 0.066, 2.454, 15.092], ["Cu", 0.077, 0.077, 9.259], ["Al", 1.785, 1.123, 14.085], ["Al", 4.727, 11.127, 7.593], ["Cu", 3.14, 0.107, 12.399], ["Cu", 0.066, 9.796, 15.092], ["Al", 2.012, 3.712, 15.928], ["Al", 2.012, 8.539, 15.928], ["Al", 1.786, 11.127, 14.086], ["Al", 4.503, 6.125, 4.72], ["Cu", 0.078, 12.172, 9.26], ["Cu", 3.14, 12.142, 12.399], ["Al", 1.43, 3.401, 4.84], ["Al", 1.457, 6.125, 16.937], ["Al", 1.43, 8.849, 4.84]]}, "notes_on_the_results": {"doubts": ["An atom moved by 0.9 Å from the ideal cut, so this has partly rebuilt itself, and may no longer have the named faces or the crystal's packing."]}, "run_times": ["r²SCAN relaxation of a bulk crystal, in VASP, 2 runs (6 atoms): 89 to 274 s each on 16 vCPUs (AMD EPYC).", "r²SCAN bands of a bulk crystal, in VASP (6 atoms): 454 s on 32 vCPUs (AMD EPYC).", "PBEsol relaxation of a bulk crystal, in VASP, 2 runs (6 atoms): 40 to 126 s each on 16 vCPUs (AMD EPYC).", "PBEsol bands of a bulk crystal, in VASP (6 atoms): 163 s on 32 vCPUs (AMD EPYC).", "RPBE relaxation of a bulk crystal, in VASP, 2 runs (6 atoms): 39 to 134 s each on 16 vCPUs (AMD EPYC).", "RPBE bands of a bulk crystal, in VASP (6 atoms): 176 s on 32 vCPUs (Intel Xeon).", "PBEsol relaxation of a wire, in VASP, which ended unfinished, 2 runs (60 atoms): 5,075 to 5,675 s each on 32 vCPUs (AMD EPYC).", "PBEsol relaxation of a wire, in VASP, 2 runs (60 atoms): 981 to 2,481 s each on 32 vCPUs (Intel Xeon).", "r²SCAN relaxation of a wire, in VASP (60 atoms): 2,468 s on 32 vCPUs (AMD EPYC).", "r²SCAN single point of a wire, in VASP, 2 runs (60 atoms): 1,716 to 3,106 s each on 32 vCPUs (AMD EPYC).", "r²SCAN bands of a wire, in VASP (60 atoms): 11,120 s on 32 vCPUs (Intel Xeon).", "r²SCAN single point of a bulk crystal, in VASP (6 atoms): 312 s on 16 vCPUs (AMD EPYC).", "PBEsol bands of a wire, in VASP (60 atoms): 4,878 s on 32 vCPUs (AMD EPYC).", "PBEsol single point of a bulk crystal, in VASP (6 atoms): 172 s on 16 vCPUs (AMD EPYC).", "RPBE bands of a wire, in VASP (60 atoms): 5,358 s on 32 vCPUs (AMD EPYC).", "RPBE single point of a bulk crystal, in VASP (6 atoms): 76 s on 16 vCPUs (Intel Xeon)."]}